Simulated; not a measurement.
{"series": "Ions by the loss of X from Hf(OMe)2X, in the gas", "what_changes": "the ligand X", "about": "These values are gathered from the members' own records, and the series may have further members that aren't given here. A pair of members is compared in the methods that have both. The methods disagree on it if two put it in opposite orders, each by more than any stated margin, and it's otherwise too close to tell if one is within that margin. Signs are counted likewise. A percentage is null where the mean size is within the margin. Agreement between methods doesn't show that they're right.", "quantities": [{"quantity": "the threshold at 0 K of dissociative attachment, with the electron on what is lost, in eV", "methods_and_checks": ["A threshold is the least energy that an electron has to bring for the parts at rest, with no barrier or resonance calculated, and a negative one means that the step gives out energy. Single points in PySCF, in a triple-zeta basis with diffuse functions (quadruple zeta for CCSD(T)), on ωB97X-D3(BJ) structures, with a shared spin–orbit shift and, unless the value is vertical, zero-point energy. A member may never have been made. Each ion has the lowest form that any start reached. Other isomers weren't searched for, and may lie lower. Thresholds of attachment aren't checked against measurements."], "members": [{"member": "e⁻ + HfCp(OMe)2 → Hf(OMe)2 + Cp⁻ (X = Cp)", "ωB97M-V": 2.3, "PBE0-D3(BJ)": 2.52, "r²SCAN-D4": 2.82, "B2GP-PLYP-D3(BJ)": 2.39}, {"member": "e⁻ + HfCl(OMe)2 → Hf(OMe)2 + Cl⁻ (X = Cl)", "ωB97M-V": 1.43, "PBE0-D3(BJ)": 1.7, "r²SCAN-D4": 2.05, "B2GP-PLYP-D3(BJ)": 1.57, "CCSD(T)": 1.44}, {"member": "e⁻ + Hf(OMe)3 → Hf(OMe)2 + OCH3⁻ (X = OMe, methoxo)", "ωB97M-V": 3.25, "PBE0-D3(BJ)": 3.47, "r²SCAN-D4": 3.8, "B2GP-PLYP-D3(BJ)": 3.38, "CCSD(T)": 3.27}], "agreement": {"margin": 0.05, "all methods": {"on_each_member's_sign": {"agree": 3, "disagree": 0}, "on_each_pair's_order": {"agree": 3, "disagree": 0}}, "PBE0-D3(BJ) against ωB97M-V": {"on_each_member's_sign": {"agree": 3, "disagree": 0}, "on_each_pair's_order": {"agree": 3, "disagree": 0}, "mean_difference": 0.237, "mean_absolute_difference_as_percent_of_the_mean_size": 10.2, "mean_absolute_difference_in_changes_between_members_as_percent_of_their_mean_size": 2.7}, "r²SCAN-D4 against ωB97M-V": {"on_each_member's_sign": {"agree": 3, "disagree": 0}, "on_each_pair's_order": {"agree": 3, "disagree": 0}, "mean_difference": 0.563, "mean_absolute_difference_as_percent_of_the_mean_size": 24.2, "mean_absolute_difference_in_changes_between_members_as_percent_of_their_mean_size": 5.5}, "B2GP-PLYP-D3(BJ) against ωB97M-V": {"on_each_member's_sign": {"agree": 3, "disagree": 0}, "on_each_pair's_order": {"agree": 3, "disagree": 0}, "mean_difference": 0.12, "mean_absolute_difference_as_percent_of_the_mean_size": 5.2, "mean_absolute_difference_in_changes_between_members_as_percent_of_their_mean_size": 2.7}, "CCSD(T) against ωB97M-V": {"on_each_member's_sign": {"agree": 2, "disagree": 0}, "on_each_pair's_order": {"agree": 1, "disagree": 0}, "mean_difference": 0.015, "mean_absolute_difference_as_percent_of_the_mean_size": 0.6, "mean_absolute_difference_in_changes_between_members_as_percent_of_their_mean_size": 0.5}}}, {"quantity": "the threshold at 0 K of dissociative ionisation, in eV", "methods_and_checks": ["A threshold is the least energy that an electron has to bring for the parts at rest, with no barrier or resonance calculated, and a negative one means that the step gives out energy. Single points in PySCF, in a triple-zeta basis with diffuse functions (quadruple zeta for CCSD(T)), on ωB97X-D3(BJ) structures, with a shared spin–orbit shift and, unless the value is vertical, zero-point energy. A member may never have been made. Each ion has the lowest form that any start reached. Other isomers weren't searched for, and may lie lower. The check that follows covers only the members that are marked as within it. On 16 measured thresholds of dissociative ionisation (of halomethanes, three hydrides and three carbonyls), ωB97M-V is off by a mean of 0.25 eV (2.1%), which passes the limit of 3% that was set beforehand, as do its trends."], "members": [{"member": "e⁻ + HfCp(OMe)2 → Hf(OMe)2⁺ + Cp + 2 e⁻ (X = Cp)", "ωB97M-V": 10.41, "PBE0-D3(BJ)": 10.26, "r²SCAN-D4": 10.25, "B2GP-PLYP-D3(BJ)": 10.38}, {"member": "e⁻ + HfCl(OMe)2 → Hf(OMe)2⁺ + Cl + 2 e⁻ (X = Cl)", "ωB97M-V": 11.33, "PBE0-D3(BJ)": 11.23, "r²SCAN-D4": 11.36, "B2GP-PLYP-D3(BJ)": 11.23, "CCSD(T)": 11.31}, {"member": "e⁻ + Hf(OMe)3 → Hf(OMe)2⁺ + OCH3 + 2 e⁻ (X = OMe, methoxo)", "ωB97M-V": 11.03, "PBE0-D3(BJ)": 10.85, "r²SCAN-D4": 10.92, "B2GP-PLYP-D3(BJ)": 11.03, "CCSD(T)": 11.16}], "agreement": {"margin": 0.05, "all methods": {"on_each_member's_sign": {"agree": 3, "disagree": 0}, "on_each_pair's_order": {"agree": 3, "disagree": 0}}, "PBE0-D3(BJ) against ωB97M-V": {"on_each_member's_sign": {"agree": 3, "disagree": 0}, "on_each_pair's_order": {"agree": 3, "disagree": 0}, "mean_difference": -0.143, "mean_absolute_difference_as_percent_of_the_mean_size": 1.3, "mean_absolute_difference_in_changes_between_members_as_percent_of_their_mean_size": 8.7}, "r²SCAN-D4 against ωB97M-V": {"on_each_member's_sign": {"agree": 3, "disagree": 0}, "on_each_pair's_order": {"agree": 3, "disagree": 0}, "mean_difference": -0.08, "mean_absolute_difference_as_percent_of_the_mean_size": 0.9, "mean_absolute_difference_in_changes_between_members_as_percent_of_their_mean_size": 20.7}, "B2GP-PLYP-D3(BJ) against ωB97M-V": {"on_each_member's_sign": {"agree": 3, "disagree": 0}, "on_each_pair's_order": {"agree": 3, "disagree": 0}, "mean_difference": -0.0433, "mean_absolute_difference_as_percent_of_the_mean_size": 0.4, "mean_absolute_difference_in_changes_between_members_as_percent_of_their_mean_size": 10.9}, "CCSD(T) against ωB97M-V": {"on_each_member's_sign": {"agree": 2, "disagree": 0}, "on_each_pair's_order": {"agree": 1, "disagree": 0}, "mean_difference": 0.055, "mean_absolute_difference_as_percent_of_the_mean_size": 0.7, "mean_absolute_difference_in_changes_between_members_as_percent_of_their_mean_size": 50.0}}}, {"quantity": "the threshold at 0 K of dissociative attachment, with the electron on what remains, in eV", "methods_and_checks": ["A threshold is the least energy that an electron has to bring for the parts at rest, with no barrier or resonance calculated, and a negative one means that the step gives out energy. Single points in PySCF, in a triple-zeta basis with diffuse functions (quadruple zeta for CCSD(T)), on ωB97X-D3(BJ) structures, with a shared spin–orbit shift and, unless the value is vertical, zero-point energy. A member may never have been made. Each ion has the lowest form that any start reached. Other isomers weren't searched for, and may lie lower. Thresholds of attachment aren't checked against measurements."], "members": [{"member": "e⁻ + HfCp(OMe)2 → Hf(OMe)2⁻ + Cp (X = Cp)", "ωB97M-V": 3.98, "PBE0-D3(BJ)": 3.99, "r²SCAN-D4": 4.02, "B2GP-PLYP-D3(BJ)": 4.13}, {"member": "e⁻ + HfCl(OMe)2 → Hf(OMe)2⁻ + Cl (X = Cl)", "ωB97M-V": 4.91, "PBE0-D3(BJ)": 4.96, "r²SCAN-D4": 5.13, "B2GP-PLYP-D3(BJ)": 4.98, "CCSD(T)": 4.84}, {"member": "e⁻ + Hf(OMe)3 → Hf(OMe)2⁻ + OCH3 (X = OMe, methoxo)", "ωB97M-V": 4.61, "PBE0-D3(BJ)": 4.58, "r²SCAN-D4": 4.69, "B2GP-PLYP-D3(BJ)": 4.78, "CCSD(T)": 4.68}], "agreement": {"margin": 0.05, "all methods": {"on_each_member's_sign": {"agree": 3, "disagree": 0}, "on_each_pair's_order": {"agree": 3, "disagree": 0}}, "PBE0-D3(BJ) against ωB97M-V": {"on_each_member's_sign": {"agree": 3, "disagree": 0}, "on_each_pair's_order": {"agree": 3, "disagree": 0}, "mean_difference": 0.01, "mean_absolute_difference_as_percent_of_the_mean_size": 0.7, "mean_absolute_difference_in_changes_between_members_as_percent_of_their_mean_size": 8.6}, "r²SCAN-D4 against ωB97M-V": {"on_each_member's_sign": {"agree": 3, "disagree": 0}, "on_each_pair's_order": {"agree": 3, "disagree": 0}, "mean_difference": 0.113, "mean_absolute_difference_as_percent_of_the_mean_size": 2.5, "mean_absolute_difference_in_changes_between_members_as_percent_of_their_mean_size": 19.4}, "B2GP-PLYP-D3(BJ) against ωB97M-V": {"on_each_member's_sign": {"agree": 3, "disagree": 0}, "on_each_pair's_order": {"agree": 3, "disagree": 0}, "mean_difference": 0.13, "mean_absolute_difference_as_percent_of_the_mean_size": 2.9, "mean_absolute_difference_in_changes_between_members_as_percent_of_their_mean_size": 10.8}, "CCSD(T) against ωB97M-V": {"on_each_member's_sign": {"agree": 2, "disagree": 0}, "on_each_pair's_order": {"agree": 1, "disagree": 0}, "mean_difference": 0.0, "mean_absolute_difference_as_percent_of_the_mean_size": 1.5, "mean_absolute_difference_in_changes_between_members_as_percent_of_their_mean_size": 46.7}}}]}